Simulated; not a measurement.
{"formula": "LaNi3PtB", "space_group": "P6/mmm", "property": "optical response and colour of a metal", "method": {"name": "r²SCAN", "program": "dft", "known_error": "In our tests on 21 metals, its reflectance near 633 nm missed the measured one by 4 percentage points in the median, but by 19 to 28 in copper, TiN and AuAl₂, and in an earlier test by 38 in VN."}, "notes": ["The spectrum is that of independent particles, without local fields or spin–orbit coupling. The free electrons' damping isn't calculated, but taken as 0.1 eV. The transitions between bands are smeared by 0.1 eV, and their lifetimes, which would smooth peaks and dips, are left out.", "A reflectance is a flat surface's at normal incidence, and the colour is that of its mirror reflection in daylight. They and ε are means over polarisations. The film is free-standing and has that mean ε, and the sunlight is AM1.5G. The sphere is far smaller than the wavelength, and a value for a range is a mean over photon energy. The dip is the lowest clear local minimum from 390 to 750 nm, and its place is only rough.", "r²SCAN misplaces the f levels of La, so the transitions from or to them are unreliable.", "The lowest plasmon is taken as the first energy at which ε₁ rises through zero with an ε₂ under 2, or under 5 if that zero is sharp. The strongest peak of energy loss can lie far higher. Over 8 eV ε₁ often grazes zero, so the plasmon can be many eV wide, and another zero could have counted. Its energy hasn't been tested against measurement."], "values": {"unscreened_plasma_energy_of_free_electrons_eV": 3.43, "least_unscreened_plasma_energy_over_polarisations_eV": 2.28, "polarisation_of_plasmon_and_onset": "along c", "lowest_plasmon_eV": 9.26, "interband_onset_eV": null, "reflectance_percent": {"450 nm": 55, "550 nm": 57, "633 nm": 57, "650 nm": 55}, "permittivity_at_633_nm": {"ε1": 4.1, "ε2": 28}, "dip_in_reflectance": {"wavelength_nm": 700, "reflectance_percent": 53}, "interband_ε2": {"0.5 eV": 48, "0.75 eV": 39, "1 eV": 42, "1.25 eV": 33, "1.5 eV": 23, "2 eV": 28, "3 eV": 15, "5 eV": 7.3}, "colour_CIELAB": {"L*": 80, "a*": 0, "b*": 2, "C*": 2}, "sunlight_absorbed_by_an_opaque_piece_percent": 42, "daylight_through_a_10_nm_film_percent": 19, "width_of_hyperbolic_range_eV": 0.0, "absorption_of_a_small_sphere_in_water_um2_per_um3": {"400 to 700 nm": 13, "700 to 1350 nm": 4.9}, "mean_interband_ε2_from_800_to_2500_nm": 36}, "structure": {"cell": {"a": 5.19, "c": 7.109}, "sites": [["La", "1a", 0, 0, 0], ["La", "1b", 0, 0, 0.5], ["Ni", "6i", 0.5, 0, 0.3066], ["Pt", "2c", "1/3", "2/3", 0], ["B", "2d", "1/3", "2/3", 0.5]], "relaxed_in": "r²SCAN", "starting_structure": "a calculated one from the Open Quantum Materials Database"}, "ground_state": {"method": "r²SCAN", "program": "dft", "energy_above_hull_meV_per_atom": 37, "magnetic_order": "none"}, "notes_on_the_results": {"notes": ["The free electrons' plasma energy is 3.43 eV (2.3 across c and 5.0 along c). The plasmon is given for light polarised along c, where the crystal conducts best. That polarisation's ε₁ first rises through zero at 0.99 eV, but with an ε₂ of 28 that is too damped to count as a plasmon. The lowest zero that is sharp, or has little loss, is the plasmon at 9.26 eV.", "For light polarised along c, the ε₂ of the transitions between bands is already over 1 at 0.3 eV, the lowest energy that is looked at, so no onset is given. A clear window, in which it stays under 1 just above the plasmon, is looked for only where the plasmon lies under 5 eV.", "The absorption of a small sphere of it in water has no strong, clear peak between 0.5 and 5 eV, but rises to 64 μm² per μm³ by 5 eV. The sphere's plasmon needs ε₁ near −3.5 and a small ε₂.", "From 0.3 eV, the lowest energy that is looked at, to 0.98 eV, ε₁ is negative for one polarisation and positive for another, and that is the widest of several such stretches. But to count as hyperbolic it has to be larger in size than ε₂ in both, and no such range is 0.05 eV wide. Within that stretch it comes nearest at 0.70 eV, where ε is 22 + 49i across c and −30 + 26i along c."]}, "run_times": {"this_property": ["r²SCAN single point with independent-particle optics (12 atoms, 486 k-points, 203 bands, k·p interpolation between the k-points): 4.3 min on 4 vCPUs (Intel Xeon)."]}}